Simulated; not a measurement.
{"formula": "ZnSnP2", "space_group": "I-42d", "property": "a calculation that gave no result", "of": {"calculation": "a search for hops corrected by DFT", "settings": {"ion": "Zn", "by": "interstitial", "directions": 1}}, "method": {"name": "a search for hops corrected by DFT, for the crystal as relaxed in r²SCAN", "program": "UPET 0.3.1, and the DFT code"}, "notes": ["The remaining notes are on the crystal's structure and ground state.", "The gap in r²SCAN is typically 20 to 30% too narrow, by our tests."], "structure": {"cell": {"a": 5.651, "c": 11.324}, "sites": [["Zn", "4a", 0, 0, 0], ["Sn", "4b", 0, 0, 0.5], ["P", "8d", 0.2283, 0.25, 0.125]], "relaxed_in": "r²SCAN", "starting_structure": "a calculated one from the Materials Project"}, "ground_state": {"method": "r²SCAN", "program": "dft", "energy_above_hull_meV_per_atom": 0, "magnetic_order": "none"}, "notes_on_the_results": {"notes": ["No barrier is given for interstitial Zn, since one candidate hop's saddle wasn't reached or wasn't sought, and the learned potential's rough energy halfway along it leaves open that this hop gives a lower path. The search ran in the learned potential PET-MAD, in a supercell of 64 atoms that repeats every 11.3 Å, with the crystal's lattice held. The interstitial is made by adding Zn²⁺, against a uniform background charge. As the potential relaxes it in this supercell, without DFT, the interstitial can rest in several forms. Form A is at (0.00, 0.00, 0.25), with 4 P at 2.42 to 2.47 Å and 3 Sn at 3.01 Å. Form B, which is 0.52 eV higher, is at (0.28, 0.33, 0.39), with 3 P at 2.38 to 2.65 Å and 2 Sn at 2.87 Å. In r²SCAN, form A is the lowest, and form B is 0.51 eV higher. Energies are counted from the interstitial's lowest form, and the potential's values, in the same supercell, are in brackets. Those, and the lengths of the hops, come from structures that the potential relaxed and DFT didn't. The interstitial's hops calculated in r²SCAN are one from form A to form B, of 2.21 Å, with its saddle at 0.50 eV (0.52); one from form A to form B, in which 2 atoms move together, by 2.82 and 2.03 Å, at 0.59 eV (0.65); another from form A to form B, in which 2 atoms move together, by 2.82 and 2.03 Å, at 0.62 eV (0.65); one from form A to form B, in which 2 atoms move together, by 2.81 and 2.40 Å, at 0.62 eV (0.66); one from form A to form B, of 2.60 Å, at 0.72 eV (0.75). For the lowest interstitial, DFT's energy is that of a structure which the potential relaxed and DFT didn't. The potential's own energies, on structures that it relaxed and DFT didn't, give 0.52 eV in this supercell. Taken as they stand, DFT's give a path along a, or along a like direction in a separate row at 0.51 eV. That figure fails a check, so it may be far off, and doesn't count as a value. As the potential relaxes it, form B has equivalent places 0.4 Å apart, which the search counts as one. No saddle was sought for the step between them, so if the path needs that step, the barrier may be higher. The potential's own figures are also in doubt, since the interstitial's forms shift against each other by 0.52 eV between supercells of 64 and 320 atoms. Within one search, any second potential only recalculates the energies, with no atom moved, and its figures aren't given here."]}, "run_times": {"this_calculation": ["The learned potential PET-MAD, relaxations and nudged elastic bands for an interstitial's hops (65 atoms, at least 5 paths, minima and saddles relaxed again with 321 atoms): 5.7 min on 16 vCPUs (AMD EPYC).", "The learned potential PET-MAD, finite-difference Hessian to precondition DFT's steps, 7 runs (65 atoms): 33 to 44 s each on 4 vCPUs (Intel Xeon), summing to 4.6 min.", "r²SCAN single point, 14 runs (65 atoms, 1 k-point, charged cell): 40 to 61 s each on 4 vCPUs (AMD EPYC), summing to 11 min.", "Together these used 2.6 vCPU-hours."]}}